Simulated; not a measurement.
{"material": "amorphous Sn₅₆Si₃₀In₁₄ oxide", "nominal_atomic_percent": {"In": 4.78, "O": 65.87, "Si": 10.24, "Sn": 19.11}, "how_its_cells_were_made": "The learned potential PET-MAD-S 1.6 cooled 6 melts of about 99 atoms (starting temperature 3400 to 4100 K) at 75 to 90 K/ps, with its pressure corrected to DFT's, to 45% of their starting temperature, and then to 300 K in a few ps. VASP, in r²SCAN+rVV10 without spin, then relaxed each glass's atoms and volume at 0 K. Springs kept the hot anions from pairing. So fast a quench leaves more disorder than a real glass has, and the composition may really crystallise or unmix.", "cell": "Number 6 of 6. One cell's values scatter about the glass's.", "atoms_in_the_cell": {"In": 4, "O": 64, "Si": 10, "Sn": 19}, "structure": {"method": "A learned potential's quench, last relaxed in r²SCAN+rVV10 by our DFT code.", "cubic_cell_side_angstrom": 10.754, "positions_angstrom": {"In": [[1.69, 0.48, 3.66], [9.63, 8.27, 4.34], [4.6, 1.79, 9.6], [8.58, 5.31, 1.49]], "O": [[4.4, 5.81, 9.06], [9.8, 3.87, 2.76], [8.41, 0.26, 5.65], [1.19, 0.2, 8.89], [6.32, 5.01, 6.4], [4.73, 7.38, 7.01], [9.99, 5.69, 8.02], [3.62, 4.4, 6.96], [3.18, 10.3, 5.06], [4.94, 2.02, 0.84], [5.37, 2.61, 6.2], [7.36, 6.89, 8.32], [3.22, 3.38, 9.86], [3.57, 10.66, 9.98], [5.82, 0.93, 4.27], [2.42, 8.11, 10.27], [5.27, 8.19, 9.4], [0.92, 4.59, 6.21], [2.88, 9.24, 7.73], [7.59, 3.3, 4.76], [7.26, 6.99, 0.86], [0.01, 1.12, 6.72], [0.01, 10.32, 4.52], [0.78, 7.46, 1.8], [10.07, 2.07, 4.55], [7.93, 9.16, 3.41], [0.49, 1.94, 10.62], [0.6, 7.08, 4.63], [5.69, 10.33, 6.6], [1.54, 4.82, 3.71], [6.09, 6.75, 3.34], [3.35, 0.68, 2.4], [7.66, 4.72, 10.23], [2.4, 3.02, 1.65], [3.5, 7.58, 4.7], [5.28, 9.25, 3.77], [4.66, 8.39, 1.3], [8.88, 5.39, 5.6], [2.7, 2.09, 4.99], [5.63, 3.6, 8.58], [8.2, 1.7, 2.5], [10.11, 7.93, 9.81], [9.25, 6.46, 3.12], [5.05, 5.05, 0.47], [10.55, 5.11, 0.37], [6.82, 10.05, 0.86], [6.86, 8.11, 5.78], [0.05, 1.37, 2.28], [4.57, 3.08, 3.06], [1.72, 6.3, 8.26], [2.32, 5.46, 10.7], [9.02, 1.73, 9.28], [3.4, 6.11, 2.15], [7.93, 9.46, 8.58], [4.39, 5.08, 4.56], [8.29, 3.43, 7.29], [6.62, 1.35, 9.47], [9.58, 8.46, 6.41], [0.79, 3.7, 8.71], [6.83, 4.25, 2.3], [2.58, 9.04, 2.95], [9.63, 10.6, 0.34], [3.5, 1.08, 7.78], [1.36, 10.34, 1.06]], "Si": [[0.18, 0.6, 0.8], [0.7, 5.12, 7.75], [7.82, 4.26, 5.99], [2.7, 10.59, 8.56], [9.62, 2.27, 3.02], [5.16, 3.94, 7.05], [3.72, 9.09, 4.13], [3.76, 2.18, 1.91], [3.77, 4.87, 10.22], [9.93, 0.68, 5.43]], "Sn": [[7.57, 3.11, 9.07], [6.49, 8.5, 2.05], [7.92, 10.69, 10.15], [6.57, 2.51, 3.3], [0.08, 1.78, 8.52], [0.78, 6.94, 10.69], [10.37, 5.25, 4.3], [3.37, 7.51, 8.53], [6.87, 10.04, 4.91], [5.04, 5.17, 2.55], [2.03, 6.91, 3.22], [6.27, 8.64, 7.7], [9.29, 7.56, 8.07], [1.28, 3.74, 0.17], [5.38, 6.75, 5.25], [4.32, 1.0, 5.87], [3.15, 9.52, 0.9], [6.31, 6.37, 9.97], [2.68, 4.08, 5.21]]}}, "density": {"method": "The volume that VASP's r²SCAN+rVV10 gave after the learned potential's quench.", "known_error": "It was 4% from the measured density (root mean square) in 45 oxide glasses and dense films.", "g_per_cm3": 5.37}, "thermal_conductivity": {"method": "Calculated by the harmonic theory of Allen and Feldman, in r²SCAN+rVV10 without spin, by our plane-wave PAW DFT code. That relaxed the cell's atoms again at its volume, to 0.003 eV/Å, and found its force constants by perturbation theory, at 500 eV and Γ. They were interpolated to 4×4×4 wavevectors, with the long-ranged forces of the Born charges. A mode's diffusivity sums its couplings to the others by the heat flux, and we gave that sum's delta function a Gaussian's standard deviation of 1.2 meV, which is four spacings of the lower half of the modes. The modes have Bose–Einstein statistics, and the structure is frozen at every temperature. Anharmonicity, the long free paths of sound waves, any electrons' heat and a film's interfaces are left out.", "known_error": "It usually reads low, and it failed its check on films. For about 55 bulk oxide glasses at room temperature, it gave a median 0.8 of the measured value, and 0.65 to 1.1 for eight in ten. About a quarter of those were measured as diffusivities, which we multiplied by our own heat capacities. For 19 oxide and nitride films the median was 0.8 too, but that range was 0.5 to 1.6, and it predicted the changes between one laboratory's films no better than assuming none. In–Zn and In–Ga–Zn oxides read 0.45 to 0.75, and no oxide of Hf or Zr could be checked. Other temperatures are nearly unchecked, and the cold values can be much lower still, as Si₃N₄'s was at 100 K.", "at_300_k_w_per_m_k": 0.68, "along_x_y_and_z_at_300_k_w_per_m_k": [0.718, 0.641, 0.68], "by_temperature_w_per_m_k": {"100 K": 0.386, "150 K": 0.508, "200 K": 0.588, "250 K": 0.642, "300 K": 0.68, "400 K": 0.728, "500 K": 0.755, "600 K": 0.772}}, "dielectric_response": {"method": "Perturbation theory in r²SCAN+rVV10 by our DFT code, on a shifted 2×2×2 mesh, with the ions' part from the harmonic modes at Γ. One soft mode can dominate that part in a cell.", "known_error": "These weren't themselves checked against measurements. In 356 oxide cells both constants were a median 2% above those of a method in VASP, whose static constant erred by about 25% against measured oxides. That one was 1.6 to 1.8 times too high for five of nine films with much La or Zr, and only 0.4 to 0.6 of the four highest measured constants, those of Nb₂O₅, SrTa₂O₆, LaLuO₃ and a bismuth borate.", "electronic_dielectric_constant": 3.64, "static_dielectric_constant": 11.2, "mean_born_charges_e": {"In": 3.48, "O": -1.93, "Si": 3.34, "Sn": 3.99}}, "run_times": ["r²SCAN+rVV10 relaxation, perturbation theory with a field and Allen–Feldman sums in our DFT code (97 atoms): 559 s on 16 vCPUs (AMD EPYC)."]}